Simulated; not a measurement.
{"formula": "BiBr2F", "space_group": "Immm", "property": "electric field gradients and quadrupole couplings", "method": {"name": "r²SCAN+rVV10", "program": "dft", "known_error": "In our tests on 74 crystals, 83 quadrupole couplings of various elements lay typically 10% from the measured ones, and within 25% four times in five, though small ones can be far off."}, "notes": ["The gradients are for atoms at rest. Vzz is the tensor's principal value of largest size. A coupling is the size of eQVzz/h, for the isotope's tabulated quadrupole moment Q (Stone, IAEA, INDC(NDS)-0833, 2021, and for Bi arXiv:2503.19488). The gradients are calculated with harder PAW data than usual, which can change the gradients at elements other than Bi by about a tenth.", "Spin–orbit coupling is left out, which can move the gradients at and beside Bi. In our tests it moved some heavy elements' by next to nothing, and Bi's in Bi₂Se₃ by over half.", "The remaining notes are on the crystal's structure and ground state.", "Without spin–orbit coupling, the gap in r²SCAN+rVV10 of a compound of Pb, Bi or Po can be far wider than the real one, as it is in PbTe and Bi₂Te₃.", "With spin–orbit coupling a gap in r²SCAN+rVV10 is usually too narrow, so it needn't be nearer the real one than the gap without."], "values": {"sites": {"Bi": {"Vzz_1e21_V_per_m2": 35.7, "asymmetry": 0.17, "Vzz_axis": "along b (towards a neighbouring F)", "isotope": "209Bi", "quadrupole_coupling_size_MHz": 364, "highest_NQR_line_MHz": 60.5}, "Br": {"Vzz_1e21_V_per_m2": -22.2, "asymmetry": 0.13, "isotope": "79Br", "quadrupole_coupling_size_MHz": 166, "highest_NQR_line_MHz": 83.0}, "F": {"Vzz_1e21_V_per_m2": 10.8, "asymmetry": 0.0}}}, "structure": {"cell": {"a": 4.164, "b": 4.509, "c": 12.553}, "sites": [["Bi", "2a", 0, 0, 0], ["Br", "4j", 0.5, 0, 0.1584], ["F", "2d", 0.5, 0, 0.5]], "relaxed_in": "r²SCAN+rVV10", "starting_structure": "a calculated one, made by putting other elements into a structure from the Materials Project or the Crystallography Open Database and relaxing it with the learned potential PET-OMat"}, "ground_state": {"method": "r²SCAN+rVV10", "program": "dft", "energy_above_hull_meV_per_atom": 60, "magnetic_order": "none"}, "notes_on_the_results": {"notes": ["By Löwdin's projections, Bi's p orbital along the axis of Vzz holds 0.43 electrons, and the two across it 0.65 each on average. These counts move charge from anions to cations, so they compare only between sites with like neighbours, and to about 0.03 electron. In our tests such counts followed large changes of a gradient, but not always those of about 10%.", "The remaining notes are on the crystal's structure and ground state.", "The crystal's relaxation began in space group C2/m with 4 atoms in the primitive cell, and ended within 0.03 Å of the higher symmetry of space group Immm."]}, "run_times": {"this_property": ["r²SCAN+rVV10 single point with electric field gradients (4 atoms, 320 k-points, 800 eV cutoff): 32 s on 4 vCPUs (Intel Xeon).", "r²SCAN+rVV10 single point (4 atoms, 320 k-points): 16 s on 4 vCPUs (Intel Xeon).", "Together these used 3.2 vCPU-minutes."]}}